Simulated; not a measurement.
{"step": "MoCl2* → MoCl* + Cl*", "covered_by": "I*, 7 in the cell, or 6.2 a nm²", "face": "Mo(110)", "about": "Part of a network of reactions for the thermal atomic layer deposition of Mo on itself. The slab was cut from the crystal at rev-vdW-DF2's lattice (a = 3.149 Å), and is 6.7 Å thick, with its lowest 50% of atoms held. In rev-vdW-DF2's tests of this slab with Cl, CO and an adatom, a finer k-mesh than the energies' moved an energy of adsorption by up to 0.03 eV (1.5%), a wider cell (where the site was the same) by 0.02 eV (0.8%), and more held layers by 0.02 eV (0.9%), where the percentages are of those energies' mean size. ", "method": "Plane-wave PAW DFT in our DFT code. rev-vdW-DF2 made the structures and vibrations, from starts that learned potentials proposed, and r²SCAN+rVV10, optB88-vdW and RPBE are single points on those structures. optB88-vdW is close kin to rev-vdW-DF2, so their agreement shows little. RPBE has no dispersion, so it binds large fragments too weakly, to the slab and to each other. A star marks what is adsorbed. Energies are electronic, with no zero-point energy unless they say so. PET-MAD ran with D3 dispersion. The slab is Mo64, with its lowest 32 atoms held, in a cell of 1.12 nm² by 25 Å, with a dipole correction. Its k-mesh is 2×2 shifted for structures and 3×3 for energies, which are extrapolated from a Gaussian smearing of 0.2 eV. Each energy had a search for lower electronic states. rev-vdW-DF2's also tested for a magnet, and the other methods have spin only where it found one. In a bond or a structure the slab's atoms are marked (s) and the layer's (l), and z is from the slab's highest atom under the layer alone. Atoms count as bonded within 1.22 times the sum of their covalent radii plus 0.1 Å, and hollows of different stacking aren't told apart. Wavenumbers are with the slab held still, so by the reduced mass the stretch of a bond to one of its atoms is too low, by up to about half where that atom is much the lighter. The layer is held still too, so the stretch of a heavy atom's bond to one of its light atoms can be several times too low. The layer's copies are spectators, and whatever the equation names is added to them. Every structure has that same count, which stay whole on the slab but are arranged anew, and its energy is taken against the layer alone, as its own search arranged it, which needn't be the lowest way. What is added can squeeze the spectators into the rest of a small cell, which can cost more than on a wide face at this coverage. Only a metal atom that is added, bare or in a complex, may bond to spectators, and not if one of its ligands is their like. Any other bond to one counts as another species, and so as another step. Whether such a layer would form, or last at a process's temperature, isn't tested here. Each reactant and product is at its lowest found, in a cell of its own with the whole layer.", "the_layer_alone_in_rev-vdW-DF2": {"copies_by_their_bonds": {"I to 3 Mo": 6, "I to 4 Mo": 1}}, "search": "The learned potential PET-MAD began 18 scans and 40 guesses with the bonds half made, tried tops in 80 further arrangements of the spectators, and refined the lowest. DFT tried 2 of its lowest paths, and a lower one may exist. Moves between sites, of the spectators too, are taken to be faster than the step.", "known_errors": ["Against 15 barriers of small molecules on Ru, Rh, Ir and NiAl, derived from measurements (three are those of functionals that match molecular beams, one of them RPBE), the mean absolute error was 0.41 eV (46% of the mean size) in rev-vdW-DF2, 0.50 (55%) in r²SCAN+rVV10, 0.35 (39%) in optB88-vdW and 0.16 (18%) in RPBE. On average rev-vdW-DF2 put the 7 from the gas 0.56 eV (77%) too low, the 5 splittings on the surface 0.29 eV (31%) too low and the 3 recombinations 0.28 eV (22%) too high. In rev-vdW-DF2, 29 differences between them of over 0.2 eV (0.87 on average) were 58% off, and 86% had the right sign. So rev-vdW-DF2 missed our pass mark (0.2 eV and 25%, with differences under 50% off and 85% right in sign). RPBE met it. Trends between faces are barely tested. No measured case had a halogen, a precursor or a large ligand, or was on Mo or a silicide.", "In all 26 whole reactions that were checked against tabulated enthalpies (of metal halides, carbonyls and RuO₄), all four methods put the way from the gaseous precursor to the film too far uphill, by a mean 1.6 to 1.9 eV a molecule (47% to 57% of the mean size). Their spread doesn't show this error, and how it's shared among the steps is unknown.", "That check is of clean faces. Among spectators only two values were checked, water's binding among O on Ru and CO's barrier to burning among O on Rh (with 0.44 of a layer, against the measured 0.5), and the mean absolute error was 0.18 eV (20% of the mean size) in rev-vdW-DF2, 0.33 (37%) in r²SCAN+rVV10, 0.18 (21%) in optB88-vdW and 0.27 (30%) in RPBE. These are too few for a pass.", "A lower arrangement may exist. A fragment that is no step's reactant has seldom had such a start.", "Of 161 random states and tops on covered faces, a search twice as long from another seed found one lower by over 0.1 eV for 29 (18%), by 1.12 eV at most, and only a higher one for 25. It found one for 1 of the 2 that had none.", "In 14 random cases with no spin in the narrower cells, VASP's r²SCAN+rVV10 gave the saddles' heights over their two ends within 0.008 eV of this program's on average (1.0% of their mean size), and 0.04 eV at worst."], "outcome": "The top is a saddle that was converged on DFT's forces, with a negative curvature along its mode. DFT relaxations from its two sides gave the structures before and after it. Those could stop at 0.05 eV/Å, so either may be a shelf and no true minimum.", "top_above_the_reactants_eV": {"covered": {"rev-vdW-DF2": 0.44, "r²SCAN+rVV10": 0.37, "optB88-vdW": 0.43, "RPBE": 0.42, "range": "0.07 eV, 17% of their mean size (0.07 eV without RPBE)"}, "clean": {"rev-vdW-DF2": 0.38, "r²SCAN+rVV10": 0.35, "optB88-vdW": 0.4, "RPBE": 0.49}}, "top_above_the_products_eV": {"covered": {"rev-vdW-DF2": 0.91, "r²SCAN+rVV10": 0.9, "optB88-vdW": 0.94, "RPBE": 0.79, "range": "0.15 eV, 17% of their mean size (0.04 eV without RPBE)"}, "clean": {"rev-vdW-DF2": 0.34, "r²SCAN+rVV10": 0.36, "optB88-vdW": 0.33, "RPBE": 0.37}}, "reaction_energy_eV": {"covered": {"rev-vdW-DF2": -0.47, "r²SCAN+rVV10": -0.52, "optB88-vdW": -0.51, "RPBE": -0.37, "range": "0.15 eV, 32% of their mean size (0.05 eV without RPBE)", "signs": "agree"}, "clean": {"rev-vdW-DF2": 0.04, "r²SCAN+rVV10": -0.01, "optB88-vdW": 0.06, "RPBE": 0.11}}, "rise_of_the_top_from_the_clean_face_eV": {"rev-vdW-DF2": 1.7, "r²SCAN+rVV10": 1.78, "optB88-vdW": 1.75, "RPBE": 1.91, "range": "0.21 eV, 12% of their mean size (0.08 eV without RPBE)", "signs": "agree"}, "rates": {"about": "By transition-state theory, at kT/h over the highest in free energy of the top and the two sides, with no tunnelling, diffusion or count of equivalent paths. Where two fragments meet, a constant is per site, and is to be multiplied by both coverages. The adsorbate's atoms vibrate harmonically on a rigid slab, with imaginary modes and those under 50 cm⁻¹ raised to that, which understates the entropy of what is loosely bound. They leave out the layer's own vibrations and the entropy of its arrangements.", "°C": [200, 300, 400], "forward": {"rev-vdW-DF2_zero_point_change_to_the_top_eV": -0.01, "rev-vdW-DF2_prefactor_over_the_top_at_300_°C_per_s": "2.4e+12", "log10_rate_constant_per_s": {"rev-vdW-DF2": [7.8, 8.6, 9.2], "r²SCAN+rVV10": [8.5, 9.2, 9.7], "optB88-vdW": [7.9, 8.7, 9.2], "RPBE": [8.0, 8.8, 9.3], "range": [0.7, 0.6, 0.5], "range_without_RPBE": [0.7, 0.6, 0.5]}}, "backward": {"rev-vdW-DF2_zero_point_change_to_the_top_eV": 0.0, "rev-vdW-DF2_prefactor_over_the_top_at_300_°C_per_s": "1.2e+12", "log10_rate_constant_per_s": {"rev-vdW-DF2": [2.4, 4.1, 5.3], "r²SCAN+rVV10": [2.5, 4.2, 5.4], "optB88-vdW": [2.1, 3.8, 5.1], "RPBE": [3.7, 5.1, 6.2], "range": [1.6, 1.3, 1.1], "range_without_RPBE": [0.4, 0.4, 0.3]}}}, "in_rev-vdW-DF2": {"apart": {"MoCl2*": "Mo to 4 Mo; Cl to 1 Mo; Mo to a spectator's I (×3)", "MoCl*": "Mo to 4 Mo; Mo to a spectator's I (×2)", "Cl*": "Cl to 3 Mo"}, "along_the_path": {"before": {"eV_against_the_top_on_the_structures_mesh": -0.19, "parting_Mo1–Cl3_Å": 2.46, "bonded": "Mo to 4 Mo; Cl to 1 Mo; Mo to a spectator's I (×3)"}, "top": {"eV_against_the_top_on_the_structures_mesh": 0.0, "parting_Mo1–Cl3_Å": 3.02, "bonded": "Mo to 4 Mo; Cl to 2 Mo; Mo to a spectator's I (×3)"}, "after": {"eV_against_the_top_on_the_structures_mesh": -0.2, "parting_Mo1–Cl3_Å": 3.58, "bonded": "Mo to 4 Mo; Cl to 3 Mo; Mo to a spectator's I (×3)"}}, "at_the_top": {"bonds_to_the_slab_Å": {"Mo1–Mo(s)": [2.57, 2.77, 2.95, 3.17], "Cl3–Mo(s)": [2.43, 2.58]}, "own_bonds_Å": {"Mo1–Cl2": 2.4}, "bader_charge_e": -0.47, "bader_charges_e": {"Mo1": 0.71, "Cl2": -0.6, "Cl3": -0.58}, "work_function_eV": {"the_layer_alone": 4.12, "with_it": 4.73}, "wavenumbers_cm-1": "36i 86 105 135 154 171 189 256 304", "to_the_nearest_spectators_Å": ["Mo1–I(l) 2.76", "Mo1–I(l) 2.78", "Mo1–I(l) 2.93"], "structure_Å": "Mo1 0.00 0.00 2.03; Cl2 -0.22 0.63 4.34; Cl3 -2.46 1.74 2.04; Mo(s) -0.88 -1.55 -0.10; Mo(s) -1.71 1.00 -0.16; Mo(s) 1.80 -1.55 -0.08; Mo(s) 0.95 1.06 -0.11; Mo(s) -2.67 3.58 0.25; I(l) 1.86 -1.92 2.69; I(l) -2.08 -1.81 2.44; I(l) 2.28 1.83 2.26"}}, "run_times": ["a search for a fragment's layers with the learned potential PET-MAD (74 atoms): 528 s on 16 vCPUs (AMD EPYC).", "anneals by molecular dynamics, and relaxations with a learned potential, and not DFT (71 atoms): 73 s on one shared H100.", "relaxations with a learned potential, and not DFT (71 atoms): 1 s on one shared H100.", "rev-vdW-DF2 relaxation of a slab in our DFT code, 5 runs (71 atoms): 49 to 115 s each on 16 vCPUs (AMD EPYC).", "rev-vdW-DF2 single point on a slab in our DFT code, with a search for lower electronic states, 4 runs (71 to 74 atoms): 24 to 1,156 s each on 16 vCPUs (AMD EPYC, Intel Xeon).", "a search for a fragment's poses with the learned potential PET-MAD (67 atoms): 93 s on 16 vCPUs (AMD EPYC).", "a search for a step's saddles with the learned potential PET-MAD, 2 runs (67 to 74 atoms): 401 to 678 s each on 16 vCPUs (AMD EPYC).", "a search for a fragment's poses among spectators with the learned potential PET-MAD (74 atoms): 246 s on 16 vCPUs (Intel Xeon).", "rev-vdW-DF2 search for a saddle and its ends in our DFT code, with the learned potential PET-MAD choosing the steps (74 atoms): 532 s on 16 vCPUs (AMD EPYC).", "r²SCAN+rVV10 single point on a slab in our DFT code, with a search for lower electronic states, 2 runs (71 to 74 atoms): 271 to 543 s each on 16 vCPUs (AMD EPYC, Intel Xeon).", "optB88-vdW single point on a slab in our DFT code, with a search for lower electronic states, 2 runs (71 to 74 atoms): 50 to 72 s each on 16 vCPUs (AMD EPYC, Intel Xeon).", "RPBE single point on a slab in our DFT code, with a search for lower electronic states, 2 runs (71 to 74 atoms): 38 to 50 s each on 16 vCPUs (AMD EPYC).", "rev-vdW-DF2 force constants of an adsorbate by finite differences in our DFT code (74 atoms): 342 s on 16 vCPUs (Intel Xeon)."]}